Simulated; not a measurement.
{"formula": "Rb12Au6O", "space_group": "R-3", "property": "electric field gradients and quadrupole couplings", "method": {"name": "r²SCAN", "program": "dft", "known_error": "These runs use's own PAW data, which differ from the ground state's."}, "notes": ["The gradients are for atoms at rest. Vzz is the tensor's principal value of largest size. A coupling is the size of eQVzz/h, for the isotope's tabulated quadrupole moment Q (Stone, IAEA, INDC(NDS)-0833, 2021). A site's number counts its element's sites in the structure's order.", "Spin–orbit coupling is left out, which can move the gradients at and beside Au. In our tests it moved some heavy elements' by next to nothing, and Bi's in Bi₂Se₃ by over half."], "caution": "Some of these results are doubtful; see the notes after them.", "values": {"sites": {"Rb1": {"Vzz_1e21_V_per_m2": 2.32, "asymmetry": 0.66, "isotope": "87Rb", "quadrupole_coupling_size_MHz": 7.49, "highest_NQR_line_MHz": 4.0}, "Rb2": {"Vzz_1e21_V_per_m2": -7.36, "asymmetry": 0.15, "isotope": "87Rb", "quadrupole_coupling_size_MHz": 23.8, "highest_NQR_line_MHz": 11.9}, "Au": {"Vzz_1e21_V_per_m2": -4.65, "asymmetry": 0.3, "Vzz_axis": "at 77° to its shortest bond (to Rb)", "isotope": "197Au", "quadrupole_coupling_size_MHz": 61.4, "highest_NQR_line_MHz": 31.2}, "O": {"Vzz_1e21_V_per_m2": 0.77, "asymmetry": 0.0, "isotope": "17O", "quadrupole_coupling_size_MHz": 0.477, "highest_NQR_line_MHz": 0.143}}}, "structure": {"cell": {"a": 14.704, "c": 13.698}, "sites": [["Rb", "18f", 0.0344, 0.2162, 0.3967], ["Rb", "18f", 0.0555, 0.1793, 0.8897], ["Au", "18f", 0.0502, 0.4399, 0.3122], ["O", "3a", 0, 0, 0]], "relaxed_in": "r²SCAN", "starting_structure": "a calculated one from the Alexandria database"}, "ground_state": {"method": "r²SCAN", "program": "dft", "energy_above_hull_meV_per_atom": 56, "magnetic_order": "none"}, "notes_on_the_results": {"notes": ["By Löwdin's projections in the DFT code, Au's d orbitals hold 9.96 electrons, and dxy + dx²−y² − (dxz + dyz)/2 − dz² is 0.00, with z along the axis of Vzz. These counts move charge from anions to cations, so they compare only between sites with like neighbours, and to about 0.03 electron. A positive imbalance makes Vzz more positive, but uneven p orbitals, which aren't counted, often outweigh it.", "The gradient at Au is less sure than the known error says. Those of linear gold(I) were 11 to 38% too small, and those of square-planar gold(III) up to 1.9 mm/s off, most of all where the measured one is near zero.", "At Rb1, Rb2 and O, a coarser mesh of k-points may change the gradient by up to a quarter, or by 0.04 × 10²¹ V/m² where it is small."]}, "run_times": {"this_property": ["r²SCAN single point with electric field gradients (19 atoms, 250 k-points): 76 s on 16 vCPUs (Intel Xeon).", "r²SCAN single point with electric field gradients on a coarser k-mesh as a check (19 atoms, 5×5×5 k-mesh): 48 s on 4 vCPUs (Intel Xeon).", "r²SCAN single point (19 atoms, 5×5×5 k-mesh): 47 s on 16 vCPUs (Intel Xeon).", "Together these used 36 vCPU-minutes."]}}